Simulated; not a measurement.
{"formula": "Pd(IO3)2", "space_group": "Pbca", "property": "point defect", "of": {"defect": "interstitial H"}, "method": {"name": "r²SCAN+rVV10 supercell at one k-point, searched from several starting structures in PBEsol, corrected for its size, and set against HSE06's band edges", "program": "VASP 6.6.1, with our DFT code for the band edges and the permittivity, and pydefect 0.10.1 for the correction"}, "notes": ["Charges from +1 to −1 were calculated, in a supercell of 144 atoms whose images lie 11.9 Å apart. There, at one mean-value k-point, away from Γ, VASP relaxed twelve defect structures with PBEsol, and then, with r²SCAN+rVV10, the best at each charge that the defect held. A relaxation stops, often at its first step in the second functional, once it is predicted to gain under 4 meV more in the first or 8 meV in the second, and that gain is counted. One that runs out of steps may have up to 50 meV left. The size correction (after Kumagai and Oba) uses a static permittivity of 8.5 to 9.7 by axis.", "Only its likeliest places were calculated, so a lower one may have been missed. Only the nearest neighbours are listed, so longer bonds may be left out. In such a compound of Pd, HSE06's gap may be too wide as well as too narrow, and the levels' depths err with it. The edges' error also passes into the formation energies of charged states, and of those with a shallow or localised carrier.", "The remaining notes are on the crystal's structure and ground state.", "In our tests on compounds of Rh, Ir, Pd, Pt or Au with oxygen or a halogen, the gap in r²SCAN+rVV10 was typically 30 to 50% narrower than HSE06's, which may itself be too wide."], "structure": {"cell": {"a": 5.858, "b": 5.947, "c": 14.876}, "sites": [["Pd", "4a", 0, 0, 0], ["I", "8c", 0.0355, 0.076, 0.3482], ["O", "8c", 0.1178, 0.6764, 0.6054], ["O", "8c", 0.1849, -0.0138, 0.4495], ["O", "8c", 0.2429, 0.7216, 0.2853]], "relaxed_in": "r²SCAN+rVV10", "starting_structure": "a measured one from the Crystallography Open Database"}, "values": {"host_band_gap_eV": 2.85, "stable_charges": [1, -1], "transition_levels": [{"charges": "+1/-1", "above_valence_band_eV": 1.91, "below_conduction_band_eV": 0.94}], "formation_energy_with_fermi_level_at_valence_band_top_eV": {"+1": -0.43, "0": 1.59, "-1": 3.39}, "formation_energy_with_fermi_level_in_mid_gap_eV": 1.0, "growth_for_these_energies": {"chemical_potentials_from_elements_at_0_K_eV": {"H": -1.57}, "in_equilibrium_with": ["the phases into which the crystal would decompose, in its place", "solid I₂O₅ from the Materials Project", "solid PdO from the Materials Project", "solid Pd₂O₃ from OQMD", "solid HI₃O₈ from the Materials Project"]}}, "ground_state": {"method": "r²SCAN+rVV10", "program": "our DFT code", "energy_above_hull_meV_per_atom": 7, "magnetic_order": "none"}, "notes_on_the_results": {"notes": ["Aligned by the mean electrostatic potential, HSE06's valence-band top lies 0.93 eV below r²SCAN+rVV10's, and its conduction-band bottom 0.60 eV above r²SCAN+rVV10's, whose gap is 1.33 eV with the supercell's settings. These values leave out spin–orbit coupling, which narrows the ground state's gap by 0.04 eV. Unless it is said below, a deep level stays put while those edges move, so its depth changes by that edge's shift.", "The level (+1/−1) takes more than one electron at once (negative U), and there the charge 0 lies 0.11 eV higher.", "At a charge of +1, it has 1 O at 1.09 Å. At a charge of −1, it has 1 O at 0.98 Å, and one O atom has moved 0.9 Å towards it.", "By these energies the crystal can't form from I₂ and O₂ at 1000 K and 1 bar (−1.06 eV for I and −1.10 eV for O), so, of the growths that its competing phases allow, the one that needs the least of those gases is taken, whether or not it is the best. These energies put the crystal 7 meV per atom above its competing phases of other formulas, which is within the functional's error, so it is taken as level with them, which narrows the chemical potentials' range or fixes them. From H₂ gas at 1000 K and 1 bar, whatever else that would form, H⁺ costs −1.28 eV with the Fermi level at the valence-band top.", "At a charge of −1 the defect can capture a hole from the valence-band top, which frees 1.80 eV. Its luminescence isn't settled, since with the atoms held the charge of 0 didn't stay on the defect, so these numbers are only for information. The atoms then rearrange, by 12.7 amu^½ Å in mass-weighted distance, and give 0.53 eV to phonons, so the emission peaks at 1.27 eV. Of that relaxation, 0.09 eV is the correction for the cell's size, mostly for the ions' polarisation beyond it. The motion and its forces are only those within the cell. An atom moves by 1.5 Å or more, so that distance is too long if a like site lies nearer. By the forces that set off that motion, the phonons' mean energy is 40 meV, and so the Huang–Rhys factor is 13. That makes the band 0.34 eV wide at half its height in the cold, and 0.43 eV at 300 K. The two states' parabolas cross 0.76 eV up, which is the classical barrier to capture without light. Any error in HSE06's gap passes into these energies. This capture is at the level (0/−1), 1.80 eV above the valence-band top and 1.05 eV below the conduction-band bottom. That isn't among the levels above, since the state at a charge of 0 misses being stable by 0.11 eV where it comes nearest. In that state, with one unpaired electron and 47% of the atoms' spin on two Pd, it has 1 O at 1.08 Å.", "H is bonded at −1 as it is at +1, so it isn't a hydride there, and the two electrons are on the host.", "Steam and hydrogen's other gaseous compounds are counted only as solids at 0 K, so in a crystal that hydrogen reduces easily the true formation energy is higher. With the Fermi level less than 0.43 eV above the valence-band top its energy is below zero, so it would form until it had pushed the Fermi level back."], "on_the_method": {"known_error": "This sort of defect wasn't checked systematically, but donors' levels deeper than 0.1 eV were 0.4 eV from measured ones on average, and anion vacancies' 0.6 eV; formation energies were 0.5 eV off for Schottky and Frenkel pairs, nearly all in halides, and a like calculation of neutral oxygen vacancies was 0.8 eV off."}}, "run_times": {"this_property": ["Our DFT code, r²SCAN single point (36 atoms, 18 k-points): 19 s on 4 vCPUs (AMD EPYC).", "Our DFT code, r²SCAN single point (36 atoms, 80 k-points): 33 s on 16 vCPUs (Intel Xeon).", "Our DFT code, r²SCAN single point with band energies, 3 runs (36 atoms, 18 k-points): from 10 s (bands at 10 k-points) to 27 s (bands at 50 k-points) on 16 vCPUs, summing to 51 s.", "Our DFT code, HSE06 single point with band energies (36 atoms, 36 k-points, bands at 4 k-points): 7.5 min on 32 vCPUs (Intel Xeon).", "Our DFT code, r²SCAN single point with band energies (36 atoms, 36 k-points, bands at 4 k-points): 29 s on 16 vCPUs (Intel Xeon).", "Our DFT code, r²SCAN DFPT Γ-point phonons, permittivity and Born charges with their ground state (36 atoms, 32 k-points, further k-points of its own for the field's response): 3.0 min on 16 vCPUs (AMD EPYC).", "pydefect, finite-size charge corrections, 13 runs: 2 to 3 s each on 4 vCPUs, summing to 35 s.", "Its runs, timed or not, include those on the perfect crystal, and any on an element, but not those behind its hull of competing phases."]}}